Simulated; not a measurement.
{"formula": "Yb2GeS4", "space_group": "P2_1/m", "property": "electric field gradients and quadrupole couplings", "method": {"name": "r²SCAN", "program": "dft", "known_error": "In our tests on 74 crystals, 83 quadrupole couplings of various elements lay typically 10% from the measured ones, and within 25% four times in five, though small ones can be far off."}, "notes": ["The gradients are for atoms at rest. Vzz is the tensor's principal value of largest size. A coupling is the size of eQVzz/h, for the isotope's tabulated quadrupole moment Q (Stone, IAEA, INDC(NDS)-0833, 2021). A site's number counts its element's sites in the structure's order.", "Spin–orbit coupling is left out, which can move the gradients at and beside Yb. In our tests it moved some heavy elements' by next to nothing, and Bi's in Bi₂Se₃ by over half.", "The remaining notes are on the crystal's structure and ground state.", "A real form can lie above another if it is made at high pressure or temperature. DFT can also misrank two forms, as r²SCAN puts rutile above anatase, and hcp Co above bcc.", "r²SCAN binds trivalent Yb too weakly, by about 0.6 eV for each Yb atom beyond its usual error, and divalent YbCl₂ by 0.4, in our tests against measurement.", "r²SCAN puts ytterbium's filled 4f states too high, so the real gap may be much wider than r²SCAN's."], "caution": "Some of these results are doubtful; see the notes after them.", "values": {"sites": {"Yb1": {"Vzz_1e21_V_per_m2": null}, "Yb2": {"Vzz_1e21_V_per_m2": null}, "Ge": {"Vzz_1e21_V_per_m2": 1.57, "asymmetry": 0.73, "isotope": "73Ge", "quadrupole_coupling_size_MHz": 7.42, "highest_NQR_line_MHz": 1.18}, "S1": {"Vzz_1e21_V_per_m2": 13.7, "asymmetry": 0.02, "Vzz_axis": "towards a neighbouring Ge", "isotope": "33S", "quadrupole_coupling_size_MHz": 23.0, "highest_NQR_line_MHz": 11.5}, "S2": {"Vzz_1e21_V_per_m2": 13.8, "asymmetry": 0.06, "Vzz_axis": "towards a neighbouring Ge", "isotope": "33S", "quadrupole_coupling_size_MHz": 23.2, "highest_NQR_line_MHz": 11.6}, "S3": {"Vzz_1e21_V_per_m2": 11.9, "asymmetry": 0.05, "Vzz_axis": "towards a neighbouring Ge", "isotope": "33S", "quadrupole_coupling_size_MHz": 19.9, "highest_NQR_line_MHz": 9.97}}}, "structure": {"cell": {"a": 6.497, "b": 6.621, "c": 7.613, "beta": 107.28}, "sites": [["Yb", "2e", 0.2215, 0.25, 0.0563], ["Yb", "2e", 0.2389, 0.25, 0.5584], ["Ge", "2e", 0.7528, 0.25, 0.1905], ["S", "2e", 0.5626, 0.25, 0.3871], ["S", "2e", 0.5646, 0.25, 0.897], ["S", "4f", 0.0088, 0.0023, 0.7487]], "relaxed_in": "r²SCAN", "starting_structure": "a calculated one from the Materials Project"}, "ground_state": {"method": "r²SCAN", "program": "dft", "energy_above_hull_meV_per_atom": 112, "magnetic_order": "none"}, "notes_on_the_results": {"notes": ["In 10²¹ V/m², Vzz comes out as −11.8 (asymmetry 0.72) at Yb1 and −9.22 (asymmetry 0.12) at Yb2. That isn't given as a value, since the f shell may be partly filled, and this calculation can't be relied on for which of its orbitals are filled.", "By Löwdin's projections, S1's p orbital along the axis of Vzz holds 1.31 electrons, and the two across it 1.67 each on average; S2's p orbital along the axis of Vzz holds 1.31 electrons, and the two across it 1.68 each on average; S3's p orbital along the axis of Vzz holds 1.31 electrons, and the two across it 1.65 each on average. These counts move charge from anions to cations, so they compare only between sites with like neighbours, and to about 0.03 electron. In our tests such counts followed large changes of a gradient, but not always those of about 10%.", "The remaining notes are on the crystal's structure and ground state.", "Another structure of this formula, one built by analogy with a form of Ca₂GeS₄, in space group Pnma, lies 103 meV per atom below the crystal."]}, "run_times": {"this_property": ["r²SCAN single point with electric field gradients (14 atoms, 300 k-points): 23 s on 16 vCPUs (AMD EPYC).", "r²SCAN single point (14 atoms, 300 k-points): 31 s on 16 vCPUs (AMD EPYC).", "Together these used 14 vCPU-minutes."]}}